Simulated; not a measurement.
{"formula": "Ba6Ag2Zn", "space_group": "Fmmm", "property": "one free layer's structure and bands, and the energy to peel it off the crystal", "method": {"name": "r²SCAN+rVV10", "program": "dft", "known_error": "Layers with moments or a Hubbard U are all but untested against measurement, and in our tests of r²SCAN+rVV10 on others its exfoliation energies lay within the wide scatter of measurements for three crystals and 35% under the one measurement for a fourth, and of gapless layers only graphene has been compared, whose work function it put 0.3 eV too low."}, "notes": ["The layer's values leave out spin–orbit coupling.", "r²SCAN can give a metal moments that the real one lacks, so the layer's may be false, and so may the bands that it has with them.", "The layer was relaxed with about 14 Å of vacuum between its images, keeping its symmetry, and wasn't tested for distortions or unstable vibrations. Its cell is converged to about 0.3% by its stress, with any steps made between relaxations in fixed cells.", "The space group and the ground state are the bulk crystal's, as are the sizes of the errors in the later notes, though their warnings about the method hold for the layer too."], "caution": "Some of these results are doubtful; see the notes after them.", "values": {"exfoliation_energy_meV_per_Å2": 46.4, "exfoliation_energy_meV_per_atom": 260, "layer_band_gap_eV": 0.0, "layer_states_at_fermi_level_per_eV_per_atom": 0.86, "layer_work_function_eV": 2.87, "layer_magnetic_order": "ferromagnetic", "layer_net_moment_μB_per_formula_unit": 2.45, "layer_thickness_between_outermost_nuclei_Å": 3.85, "layer_strain_when_freed_percent": {"least": -1.4, "greatest": -1.2}, "layer_spacing_in_the_crystal_Å": 7.57, "shortest_contact_between_layers_Å": 4.74}, "structure": {"free_layer": {"layer_group_in_its_standard_setting": "cmmm", "cell": {"a": 5.723, "b": 9.049, "gamma": 108.43}, "columns": ["element", "x", "y", "height_Å"], "atoms": [["Ba", 0.3341, 0.6683, -1.926], ["Ba", 0.6659, 0.3317, -1.926], ["Ba", 0.0, 0.0, -1.905], ["Ba", 0.0, 0.0, 1.905], ["Ba", 0.3341, 0.6683, 1.926], ["Ba", 0.6659, 0.3317, 1.926], ["Ag", 0.1656, 0.3311, 0.0], ["Ag", 0.8344, 0.6689, 0.0], ["Zn", 0.5, 0.0, 0.0]], "relaxed_in": "r²SCAN+rVV10"}, "bulk_crystal": {"cell": {"a": 5.793, "b": 15.142, "c": 17.406}, "sites": [["Ba", "8h", 0, 0.3737, 0], ["Ba", "16m", 0, 0.1263, 0.1664], ["Ag", "8i", 0, 0, 0.3351], ["Zn", "4a", 0, 0, 0]], "relaxed_in": "r²SCAN+rVV10", "starting_structure": "a calculated one from the Alexandria database"}}, "ground_state": {"method": "r²SCAN+rVV10", "program": "dft", "energy_above_hull_meV_per_atom": 3, "magnetic_order": "none"}, "notes_on_the_results": {"notes": ["Those differ slightly, which adds to the error of any difference between the runs, and can by itself fail a check.", "Unlike the crystal, the free layer has moments, from a start with parallel spins, which alone was tried.", "The shortest contact between the crystal's layers is Ba–Ba, which may be partly a chemical bond, unlike those in the van der Waals crystals of our tests."]}, "run_times": {"this_property": ["r²SCAN+rVV10 single point, 5 runs (9 atoms, 540 k-points): 32 to 36 s each on 16 vCPUs (AMD EPYC), summing to 2.9 min.", "r²SCAN+rVV10 single point (9 atoms, 60 k-points, cell with vacuum): 95 s on 4 vCPUs (AMD EPYC).", "r²SCAN+rVV10 single point, 4 runs (9 atoms, 60 k-points, spin-polarised, cell with vacuum): 87 s to 2.9 min each on 16 vCPUs (AMD EPYC), summing to 9.1 min.", "r²SCAN+rVV10 relaxation in a fixed cell, 10 runs (9 atoms, 60 k-points, spin-polarised, cell with vacuum): from 2.2 min (2 steps) to 10 min (4 steps) on 16 vCPUs (AMD EPYC), summing to 51 min.", "r²SCAN+rVV10 single point with band energies, 2 runs (9 atoms, 60 k-points, bands at 82 k-points, spin-polarised, cell with vacuum): 2.2 to 3.0 min each on 16 vCPUs (AMD EPYC).", "Together these used 18 vCPU-hours."]}}